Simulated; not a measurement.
{"formula": "PdSO3", "space_group": "P2_1/m", "property": "spin–orbit splittings at the band edges", "method": {"name": "r²SCAN with spin–orbit coupling", "program": "dft", "known_error": "In our tests on 11 semiconductors with no atom heavier than tellurium, r²SCAN's split-off energies were typically 5% under the measured ones (in Carrier and Wei, arXiv:cond-mat/0403409), while its gaps are usually too narrow, and its spin splittings have had only one test against measurement (Sakano et al., arXiv:1205.3005)."}, "notes": ["The bands, and so the gap, were made self-consistent with spin–orbit coupling, with no atom moved.", "The crystal has an inversion, which with time reversal keeps every level twofold, so no band's spins are split.", "Coordinates of k are in the reciprocal axes of the conventional cell.", "The remaining notes are on the crystal's structure and ground state.", "In our tests on compounds of Rh, Ir, Pd, Pt or Au with oxygen or a halogen, the gap in r²SCAN+rVV10 was typically 30 to 50% narrower than HSE06's, which may itself be too wide."], "caution": "The crystal's structure or ground state is in some doubt; see the notes after the results.", "values": {"r²SCAN_gap_without_the_coupling_eV": 1.73, "r²SCAN_gap_with_the_coupling_eV": 1.68, "valence_top_at": "zone-boundary point k = (0.5, 0, 0)", "conduction_bottom_at": "Γ", "valence_spin_splitting_meV": 0, "valence_spin_splitting_coefficient_α_eV_Å": 0, "conduction_spin_splitting_meV": 0, "conduction_spin_splitting_coefficient_α_eV_Å": 0}, "structure": {"cell": {"a": 4.043, "b": 6.755, "c": 5.089, "beta": 96.42}, "sites": [["Pd", "2a", 0, 0, 0], ["S", "2e", 0.4714, 0.25, 0.6642], ["O", "2e", 0.7253, 0.25, 0.9421], ["O", "4f", 0.27, 0.066, 0.7004]], "relaxed_in": "r²SCAN+rVV10", "starting_structure": "a calculated one from the Alexandria database"}, "ground_state": {"method": "r²SCAN+rVV10", "program": "dft", "energy_above_hull_meV_per_atom": 132, "magnetic_order": "none"}, "notes_on_the_results": {"notes": ["Without the coupling, neither edge is a threefold level that lies clear of the other bands, so no split-off energy is given.", "The remaining notes are on the crystal's structure and ground state.", "Another structure of this formula, one from Alexandria in space group P2_1/m too but with its atoms arranged differently, lies 79 meV per atom below the crystal."]}, "run_times": {"this_property": ["r²SCAN single point, 2 runs (10 atoms): 13 s (72 k-points) and 16 s (270 k-points) on 4 vCPUs.", "r²SCAN single point with band energies, 3 runs (10 atoms, 72 k-points): from 11 s (bands at 9 k-points) to 24 s (bands at 29 k-points) on 4 vCPUs (Intel Xeon), summing to 55 s.", "r²SCAN+SOC single point with band energies (10 atoms, 72 k-points, with a search for the band edges over many further k-points): 8 s on 16 vCPUs (AMD EPYC).", "Together these used 7.7 vCPU-minutes."]}}